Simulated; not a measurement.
{"formula": "Ti2SnC", "space_group": "P6_3/mmc", "property": "the elastic constants, and the bulk, shear and Young's moduli, in HSE06+D3", "method": {"name": "small strains in HSE06, starting from the crystal as relaxed in HSE06+D3", "program": "dft", "run_in": "HSE06+D3", "as_run": ["The DFT code strained the relaxed crystal in HSE06+D3. Its stresses are corrected for a coarse k-mesh by runs of r²SCAN+rVV10. r²SCAN+rVV10 has next to no gap there, so a second coarse mesh checks that correction."], "in_general": "The crystal is relaxed in HSE06, with D3 dispersion if its ground state is in HSE06+D3 or has layers, chains or molecules, and strained slightly along each independent direction, in its magnetic order. Each cell's atoms are relaxed on a coarse k-mesh, and r²SCAN's change of stress on a fine one corrects for that, except in magnetic, correlated or nearly gapless insulators. The moduli are Hill's means at 0 K. The DFT code relaxes the crystal and each strained cell's atoms, and gives the stresses. Our own scripts combine them and fit the constants.", "caveats": ["Those differ slightly, which adds to the error of any difference between the runs, and can by itself fail a check."]}, "notes": ["The DFT code strained the relaxed crystal in HSE06+D3. Its stresses are corrected for a coarse k-mesh by runs of r²SCAN+rVV10. r²SCAN+rVV10 has next to no gap there, so a second coarse mesh checks that correction."], "structure": {"cell": {"a": 3.091, "c": 13.542}, "sites": [["Ti", "4f", "1/3", "2/3", 0.5812], ["Sn", "2c", "1/3", "2/3", 0.25], ["C", "2a", 0, 0, 0]], "relaxed_in": "HSE06+D3", "starting_structure": "a calculated one from the Materials Project"}, "values": {"bulk_modulus_in_HSE06+D3_in_GPa": 169, "shear_modulus_in_HSE06+D3_in_GPa": 119, "Young's_modulus_in_HSE06+D3_in_GPa": 290}, "notes_on_the_results": {"notes": ["Elastic constants in GPa (atoms relaxed under strains of about 2%, x along a and y in the plane of a and b): C₁₁ = 321, C₁₂ = 96.4, C₁₃ = 89.6, C₃₃ = 328, C₄₄ = 127.", "A polycrystal, by Hill's mean: bulk modulus 169 GPa, shear modulus 119 GPa, Young's modulus 290 GPa, Poisson's ratio 0.21.", "With 243 k-points on the coarse mesh in place of 128, the bulk and shear moduli are 169 and 121 GPa, and single strains' stiffnesses move by up to 2%.", "Held at HSE06+D3's lattice and not its own, and with its atoms relaxed, r²SCAN+rVV10 gives a bulk modulus of 189 GPa and a shear modulus of 120 GPa."], "on_the_method": {"caveats": ["With 243 k-points on the coarse mesh in place of 128, the bulk and shear moduli are 169 and 121 GPa, and single strains' stiffnesses move by up to 2%."]}}, "run_times": {"this_calculation": ["r²SCAN+rVV10 relaxation in a fixed cell for the elastic constants, 5 runs (8 atoms, 2,420 k-points): from 14 s (3 steps) to 80 s (5 steps) on 16 vCPUs (AMD EPYC), summing to 3.2 min.", "HSE06+D3 relaxation in a fixed cell for the elastic constants, 4 runs (8 atoms, 128 k-points): from 62 s (4 steps) to 3.0 min (5 steps) on 16 vCPUs (AMD EPYC), summing to 7.7 min.", "r²SCAN+rVV10 single point for the elastic constants, 8 runs (8 atoms): from 5 s to 10 s (both of those: 243 k-points) on 4 vCPUs, summing to 59 s.", "r²SCAN+rVV10 single point for the elastic constants, 4 runs (8 atoms, 2,420 k-points): 5 to 15 s each on 16 vCPUs (AMD EPYC), summing to 39 s.", "HSE06+D3 single point for the elastic constants, 4 runs (8 atoms, 243 k-points): 35 to 81 s each on 16 vCPUs (AMD EPYC), summing to 3.7 min.", "Together these used 4.1 vCPU-hours."]}}